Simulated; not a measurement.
{"formula": "ZnGa2Se4", "space_group": "I-4", "property": "point defect", "of": {"defect": "interstitial H"}, "method": {"name": "HSE06 supercell at one k-point, with the atoms held where r²SCAN left them after a search in PBEsol, and corrected for its size", "program": "VASP 6.6.1, with our DFT code for the band gap and the permittivities, and pydefect 0.10.1 for the correction", "known_error": "Hydrogen's levels were 0.09 eV from measured ones on average in eight semiconductors."}, "notes": ["Charges from +1 to −1 were calculated, in a supercell of 56 atoms whose images lie 11.1 Å apart. There, at one mean-value k-point, away from Γ, VASP relaxed nine defect structures with PBEsol, and then, with r²SCAN, the best at each charge that the defect held. A relaxation stops, often at its first step in the second functional, once it is predicted to gain under 4 meV more in the first or 8 meV in the second, and that gain is counted. One that runs out of steps may have up to 50 meV left. The size correction (after Kumagai and Oba) uses a static permittivity of 9.6 to 10.1 by axis.", "Only its likeliest places were calculated, so a lower one may have been missed. Only the nearest neighbours are listed, so longer bonds may be left out.", "The remaining notes are on the crystal's structure and ground state.", "The gap in r²SCAN is typically 20 to 30% too narrow, by our tests."], "caution": "Some of these results are doubtful; see the notes after them.", "values": {"host_band_gap_eV": 2.52, "stable_charges": [1, -1], "transition_levels": [{"charges": "+1/-1", "above_valence_band_eV": 1.99, "below_conduction_band_eV": 0.53}]}, "structure": {"cell": {"a": 5.569, "c": 10.929}, "sites": [["Zn", "2a", 0, 0, 0], ["Ga", "2b", 0, 0, 0.5], ["Ga", "2c", 0, 0.5, 0.25], ["Se", "8g", 0.2362, 0.257, 0.6322]], "relaxed_in": "r²SCAN", "starting_structure": "a calculated one from the Materials Project"}, "ground_state": {"method": "r²SCAN", "program": "our DFT code", "energy_above_hull_meV_per_atom": 0, "magnetic_order": "none"}, "notes_on_the_results": {"notes": ["VASP then ran HSE06 on four of the defect's structures and on the perfect cell, with the atoms held. Those are the states that were stable in r²SCAN or might become so, and the hybrid hasn't tested any other charge. The valence-band top is the perfect cell's highest level, moved by r²SCAN's step from its k-point to the true top, and the gap of 2.5 eV is HSE06's by our DFT code.", "As the Fermi level rises through the gap, the defect's charge goes from +1 to −1. (+1/−1) lies 1.99 eV above the valence-band top and 0.53 eV below the conduction-band bottom. It takes more than one electron at once (negative U), and there the charge 0 lies 0.51 eV higher by a hydrogen-like estimate.", "Counting from the valence-band top, the study from r²SCAN's energies, in the same gap, has (+1/−1) at 1.86 eV.", "At a charge of +1, it has 1 Se at 1.50 Å. At a charge of −1, it has 2 Ga at 1.70 to 1.87 Å.", "HSE06 often makes so wide a gap too narrow, by a few tenths of an eV or, in the widest, by over 2 eV, so levels may lie further from one edge or both than is given, and one just inside the true gap may be missed."]}, "run_times": {"this_property": ["Our DFT code, r²SCAN single point (7 atoms, 4×4×4 k-mesh): 7 s on 4 vCPUs (AMD EPYC).", "Our DFT code, HSE06 single point with band energies (7 atoms, 4×4×4 k-mesh, bands at 2 k-points): 37 s on 16 vCPUs (AMD EPYC).", "Our DFT code, r²SCAN single point with band energies (7 atoms, 128 k-points, bands at 4 k-points): 13 s on 4 vCPUs (AMD EPYC).", "Our DFT code, r²SCAN DFPT Γ-point phonons, permittivity and Born charges with their ground state (7 atoms, 5×5×5 k-mesh, further k-points of its own for the field's response): 41 s on 16 vCPUs (AMD EPYC).", "pydefect, finite-size charge corrections, 15 runs: 2 to 3 s each on 4 vCPUs (AMD EPYC), summing to 34 s.", "Its runs, timed or not, include those on the perfect crystal, and the semilocal search for the defect's structures."]}}